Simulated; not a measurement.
{"material": "amorphous Al₀.₆Si₀.₄O₁.₇ on InGaP₂", "family": "amorphous insulators on silicon, germanium and other cubic channels", "design": {"channel": "InGaP2", "host": "Al", "guest": "Si", "share": 0.4, "nitrogen": 0}, "what": "one periodic stack of amorphous Al₀.₆Si₀.₄O₁.₇ and InGaP₂(001), with two interfaces", "formula": "Al34Ga24In24O109P40Si23", "method": "A stack is periodic, with two abrupt interfaces on InGaP₂(001), and has no native oxide, interlayer, hydrogen or fixed charge. Both of the channel's faces end in Ga and In. The insulator has just enough extra anions to take the electrons of the faces' cut bonds. The channel is an unstrained, ordered cell of eight atoms, and not a random alloy. The insulator was melted and quenched between the faces by the learned potential PET-MAD, with every mass set to 25 u, under restraints that keep the channel whole, its back bonds free of anions, the anions apart and the film unpolarised. Then r²SCAN relaxed it for up to about eight steps at one k-point, with the channel's inner planes held, and lined up the two sides by the potentials at their atoms. The insulator's edges are medians over 6 cells of the glass alone, which PET-MAD quenched and r²SCAN relaxed. They are from PBE0 with 1/ε∞ of exact exchange, in one snapshot of PET-MAD's zero-point and 300 K vibrations. The channel's edges are HSE06's at r²SCAN's lattice, with the valence edge raised as spin–orbit coupling raises r²SCAN's. The code is our DFT code, but for the channel's lattice and spin–orbit shift and the glass's ε∞, which are VASP's.", "check_against_measurements": {"summary": "This method failed its check, against internal photoemission from one group on 12 channels and photoemission from seven groups on silicon. Between channels, a change in the insulator's conduction edge over the channel's valence edge was 0.68 eV off (root mean square), where 0.5 was allowed and predicting no change gives 0.70. A change of insulator was 0.69 eV off for electrons, against 0.64, and 0.87 for holes, against 0.92. Without silica, both were about twice as far off as predicting no change. Against internal photoemission, the conduction edges of insulators other than silica lay 0.5 eV too low on silicon, on average, and 0.5 eV too high on germanium. Barriers for holes were 0.7 eV too high on average, and Al₂O₃'s and HfO₂'s on silicon 0.9 to 2.3 eV too high. Nine of the alloy channels weren't compared, SiGe among them. The channel's gap, which the barrier for electrons subtracts, is unchecked, as are the density, the permittivity and the bonds.", "properties": {}}, "caveats": ["The potential feels no long-range field, and it sets where the ions near the interface end up, and so the interface's dipole. Melting eight pairs again in r²SCAN moved their mean barriers by up to 0.7 eV, and the standard errors leave that out.", "A stack has a gap if r²SCAN gives it over 0.3 eV at its one k-point. The others are averaged in, and the mean is unsound if they are the majority.", "By our own rule, a cell is partly crystallised if its cations' strongest Bragg peak is over half a perfect crystal's. Glassy ones have 0.15 to 0.4 of it, and some lie between.", "The hybrid's gaps of these glasses can miss those of real films by about 2 eV either way. Silica's is 9.9 eV against a measured 8.9 (Afanas'ev and Stesmans, 2000)."], "this_stack": {"electron_barrier_ev": 2.821, "hole_barrier_ev": 3.578, "r2scan_gap_at_one_k_point_ev": 2.133}, "mean_of_all_stacks": {"electron_barrier_ev": 2.999, "hole_barrier_ev": 3.4, "percent_with_a_gap": 100.0}, "partly_crystallised": false, "strongest_bragg_peak_of_the_cations": 0.215, "mean_atom_of_the_channel_faces": {"bonds_to_insulator_anions": 2.312, "bonds_to_insulator_cations": 0.312, "bonds_along_the_face": 0.0, "share_with_under_four_bonds": 0.0}, "largest_force_left_ev_angstrom": 0.158, "quench_ps": 13.8, "structure_from_learned_potential": {"lattice_angstrom": [[11.355, 0.0, 0.0], [0.0, 11.355, 0.0], [0.0, 0.0, 32.88]], "sites_fractional": [["Ga", 0.9751, 0.9805, 0.4308], ["In", 0.2827, 0.2764, 0.4402], ["Ga", 0.9971, 0.5165, 0.4291], ["In", 0.2743, 0.7672, 0.4336], ["Ga", 0.5002, 0.0069, 0.4203], ["In", 0.798, 0.2767, 0.4313], ["Ga", 0.5116, 0.4898, 0.4245], ["In", 0.7265, 0.7502, 0.4347], ["P", 0.1241, 0.3802, 0.3939], ["P", 0.3801, 0.1413, 0.3869], ["P", 0.1116, 0.8655, 0.3918], ["P", 0.3877, 0.6239, 0.3891], ["P", 0.6277, 0.3603, 0.3875], ["P", 0.8969, 0.1283, 0.3864], ["P", 0.6096, 0.8677, 0.3841], ["P", 0.8728, 0.6337, 0.3886], ["Ga", 0.0092, 0.2553, 0.3457], ["In", 0.2453, 0.0009, 0.3474], ["Ga", 0.9973, 0.7468, 0.3458], ["In", 0.2486, 0.5005, 0.3459], ["Ga", 0.5028, 0.2496, 0.3439], ["In", 0.7517, 0.0023, 0.3461], ["Ga", 0.4974, 0.7463, 0.3432], ["In", 0.7488, 0.5009, 0.3451], ["P", 0.1144, 0.125, 0.3022], ["P", 0.3856, 0.375, 0.3022], ["P", 0.1144, 0.625, 0.3022], ["P", 0.3856, 0.875, 0.3022], ["P", 0.6144, 0.125, 0.3022], ["P", 0.8856, 0.375, 0.3022], ["P", 0.6144, 0.625, 0.3022], ["P", 0.8856, 0.875, 0.3022], ["Ga", 0.0, 0.0, 0.259], ["In", 0.25, 0.25, 0.259], ["Ga", 0.0, 0.5, 0.259], ["In", 0.25, 0.75, 0.259], ["Ga", 0.5, 0.0, 0.259], ["In", 0.75, 0.25, 0.259], ["Ga", 0.5, 0.5, 0.259], ["In", 0.75, 0.75, 0.259], ["P", 0.1144, 0.375, 0.2158], ["P", 0.3856, 0.125, 0.2158], ["P", 0.1144, 0.875, 0.2158], ["P", 0.3856, 0.625, 0.2158], ["P", 0.6144, 0.375, 0.2158], ["P", 0.8856, 0.125, 0.2158], ["P", 0.6144, 0.875, 0.2158], ["P", 0.8856, 0.625, 0.2158], ["Ga", 0.0, 0.25, 0.1727], ["In", 0.25, 0.0, 0.1727], ["Ga", 0.0, 0.75, 0.1727], ["In", 0.25, 0.5, 0.1727], ["Ga", 0.5, 0.25, 0.1727], ["In", 0.75, 0.0, 0.1727], ["Ga", 0.5, 0.75, 0.1727], ["In", 0.75, 0.5, 0.1727], ["P", 0.1144, 0.125, 0.1295], ["P", 0.3856, 0.375, 0.1295], ["P", 0.1144, 0.625, 0.1295], ["P", 0.3856, 0.875, 0.1295], ["P", 0.6144, 0.125, 0.1295], ["P", 0.8856, 0.375, 0.1295], ["P", 0.6144, 0.625, 0.1295], ["P", 0.8856, 0.875, 0.1295], ["Ga", 0.0025, 0.9988, 0.0867], ["In", 0.2601, 0.244, 0.0853], ["Ga", 0.0078, 0.4969, 0.0872], ["In", 0.2436, 0.7576, 0.0865], ["Ga", 0.5008, 0.9976, 0.087], ["In", 0.7458, 0.2526, 0.0868], ["Ga", 0.4957, 0.4988, 0.0843], ["In", 0.7533, 0.7463, 0.0879], ["P", 0.14, 0.3878, 0.045], ["P", 0.3894, 0.1082, 0.04], ["P", 0.1125, 0.8782, 0.0404], ["P", 0.3678, 0.6243, 0.0447], ["P", 0.6136, 0.3675, 0.0395], ["P", 0.8878, 0.1285, 0.0473], ["P", 0.6244, 0.8793, 0.0431], ["P", 0.8849, 0.6166, 0.0472], ["Ga", 0.0111, 0.2634, 0.0118], ["In", 0.2477, 0.9971, 0.9921], ["Ga", 0.9916, 0.7393, 0.0031], ["In", 0.2395, 0.5129, 0.9843], ["Ga", 0.5257, 0.2133, 0.9991], ["In", 0.7799, 0.9861, 0.0024], ["Ga", 0.515, 0.7321, 0.0138], ["In", 0.7635, 0.4879, 0.9998], ["O", 0.5049, 0.414, 0.7121], ["Si", 0.1332, 0.5362, 0.5667], ["O", 0.4976, 0.5687, 0.5225], ["O", 0.2129, 0.5147, 0.762], ["Al", 0.1729, 0.6506, 0.7863], ["Al", 0.899, 0.6991, 0.7767], ["O", 0.8629, 0.8672, 0.882], ["O", 0.0148, 0.39, 0.7303], ["Al", 0.3684, 0.9364, 0.8586], ["O", 0.3799, 0.3482, 0.5467], ["O", 0.8547, 0.3333, 0.546], ["O", 0.8346, 0.8074, 0.8049], ["O", 0.8424, 0.5539, 0.9469], ["O", 0.4245, 0.4843, 0.9766], ["Si", 0.9897, 0.5478, 0.643], ["O", 0.0917, 0.0921, 0.5488], ["O", 0.4406, 0.0572, 0.8839], ["Si", 0.6404, 0.4661, 0.7237], ["O", 0.0797, 0.1479, 0.9807], ["O", 0.7162, 0.7779, 0.5778], ["O", 0.9032, 0.845, 0.973], ["O", 0.2469, 0.9659, 0.5134], ["Si", 0.907, 0.2806, 0.6322], ["Al", 0.9165, 0.9241, 0.926], ["Al", 0.3792, 0.6652, 0.5359], ["O", 0.5541, 0.4873, 0.9201], ["Si", 0.3874, 0.8214, 0.6159], ["O", 0.6566, 0.1737, 0.5549], ["Al", 0.3808, 0.3999, 0.8423], ["O", 0.5753, 0.2572, 0.655], ["O", 0.0688, 0.603, 0.6055], ["Al", 0.7202, 0.2463, 0.6792], ["O", 0.6831, 0.9474, 0.8368], ["Si", 0.374, 0.6941, 0.7377], ["Si", 0.9896, 0.077, 0.7872], ["O", 0.4756, 0.7109, 0.9529], ["Si", 0.1553, 0.0752, 0.5046], ["O", 0.1001, 0.5504, 0.6773], ["O", 0.83, 0.6978, 0.73], ["O", 0.2952, 0.8413, 0.964], ["O", 0.3681, 0.3742, 0.6262], ["O", 0.0237, 0.5303, 0.5336], ["O", 0.7179, 0.1269, 0.7102], ["Al", 0.5589, 0.5877, 0.8093], ["O", 0.2478, 0.1023, 0.9357], ["Al", 0.2012, 0.9186, 0.6585], ["O", 0.9191, 0.3977, 0.4608], ["O", 0.3806, 0.9283, 0.4494], ["O", 0.4084, 0.3481, 0.7902], ["O", 0.5148, 0.8109, 0.6394], ["O", 0.0658, 0.6039, 0.9719], ["O", 0.6565, 0.1392, 0.9764], ["O", 0.9462, 0.3915, 0.9837], ["Al", 0.3638, 0.1093, 0.6188], ["O", 0.9174, 0.1737, 0.7623], ["O", 0.0508, 0.2346, 0.9055], ["Al", 0.3677, 0.1771, 0.9066], ["O", 0.4687, 0.1457, 0.7429], ["O", 0.939, 0.4207, 0.631], ["O", 0.8563, 0.385, 0.8546], ["Si", 0.7576, 0.8162, 0.5329], ["Al", 0.149, 0.4431, 0.719], ["O", 0.4804, 0.7743, 0.7257], ["O", 0.8284, 0.9281, 0.4499], ["O", 0.4134, 0.7668, 0.573], ["O", 0.7688, 0.2447, 0.6232], ["O", 0.7811, 0.1812, 0.4846], ["O", 0.2416, 0.2153, 0.8696], ["Si", 0.5936, 0.8754, 0.8027], ["Al", 0.4297, 0.3859, 0.9312], ["O", 0.5518, 0.1743, 0.815], ["O", 0.2372, 0.4463, 0.8588], ["Al", 0.7298, 0.2733, 0.5254], ["O", 0.8877, 0.5657, 0.8042], ["O", 0.8175, 0.5622, 0.5084], ["O", 0.2635, 0.7649, 0.7593], ["O", 0.3635, 0.1685, 0.6683], ["Al", 0.4753, 0.4129, 0.513], ["Al", 0.1665, 0.3537, 0.8949], ["O", 0.6807, 0.7384, 0.4994], ["O", 0.3143, 0.145, 0.798], ["O", 0.3807, 0.8092, 0.8865], ["Si", 0.5261, 0.5718, 0.9568], ["O", 0.6736, 0.5711, 0.6904], ["Si", 0.1024, 0.1213, 0.9326], ["Al", 0.9084, 0.4342, 0.514], ["Al", 0.1942, 0.679, 0.6729], ["Si", 0.1113, 0.1243, 0.5955], ["O", 0.7087, 0.7964, 0.6698], ["O", 0.0501, 0.7259, 0.7659], ["O", 0.2625, 0.9675, 0.7055], ["O", 0.6208, 0.6133, 0.9915], ["O", 0.4459, 0.2411, 0.9518], ["O", 0.2854, 0.6314, 0.9201], ["O", 0.3481, 0.7653, 0.4954], ["Al", 0.2888, 0.5983, 0.8659], ["O", 0.6378, 0.5056, 0.7699], ["O", 0.9031, 0.0233, 0.8225], ["O", 0.2447, 0.6019, 0.5485], ["Al", 0.9057, 0.2895, 0.7297], ["Al", 0.3696, 0.4522, 0.7468], ["O", 0.0089, 0.2126, 0.6087], ["O", 0.0556, 0.0386, 0.4728], ["O", 0.4175, 0.4003, 0.462], ["Al", 0.5856, 0.0317, 0.5548], ["Si", 0.8017, 0.4983, 0.8335], ["O", 0.4787, 0.9582, 0.5256], ["O", 0.0345, 0.6402, 0.4633], ["O", 0.7431, 0.3632, 0.7165], ["Al", 0.4238, 0.3206, 0.6728], ["O", 0.3412, 0.9572, 0.6231], ["O", 0.6331, 0.396, 0.5101], ["Si", 0.2131, 0.1209, 0.8323], ["O", 0.2272, 0.1906, 0.4904], ["Al", 0.6253, 0.1746, 0.6097], ["O", 0.0256, 0.4444, 0.9109], ["Al", 0.5639, 0.8431, 0.6918], ["Si", 0.7302, 0.149, 0.9325], ["Si", 0.4394, 0.2024, 0.7881], ["O", 0.7178, 0.9562, 0.5253], ["O", 0.5199, 0.9904, 0.6929], ["O", 0.6624, 0.1299, 0.8914], ["O", 0.8962, 0.7886, 0.5253], ["O", 0.0483, 0.9979, 0.92], ["Si", 0.3715, 0.9115, 0.4994], ["O", 0.2666, 0.7688, 0.6362], ["Si", 0.973, 0.5048, 0.9528], ["Al", 0.9156, 0.3255, 0.8987], ["O", 0.0565, 0.9752, 0.7612], ["Al", 0.3832, 0.0598, 0.7054], ["O", 0.6054, 0.0627, 0.4548], ["O", 0.8967, 0.2414, 0.6793], ["O", 0.1985, 0.677, 0.8359], ["Al", 0.7378, 0.031, 0.4771], ["O", 0.4271, 0.589, 0.7662], ["O", 0.4318, 0.3138, 0.8824], ["O", 0.26, 0.3823, 0.9369], ["Al", 0.6622, 0.8517, 0.619], ["O", 0.2464, 0.1957, 0.5951], ["O", 0.4304, 0.5476, 0.8432], ["O", 0.6318, 0.9296, 0.7592], ["O", 0.6277, 0.5791, 0.4485], ["O", 0.6527, 0.0005, 0.6061], ["Al", 0.9478, 0.6561, 0.5068], ["O", 0.8807, 0.6331, 0.6548], ["O", 0.8112, 0.2646, 0.9302], ["O", 0.3162, 0.627, 0.6989], ["Al", 0.1295, 0.8532, 0.7417], ["Al", 0.657, 0.5706, 0.5015], ["O", 0.23, 0.9874, 0.8465], ["O", 0.4838, 0.1264, 0.5893], ["Si", 0.7772, 0.6711, 0.6873], ["O", 0.1724, 0.4049, 0.5801], ["O", 0.8147, 0.0334, 0.9421], ["O", 0.1167, 0.8086, 0.6885], ["O", 0.675, 0.5406, 0.8443], ["Al", 0.6065, 0.0587, 0.7325], ["O", 0.2899, 0.3728, 0.7082], ["Si", 0.3496, 0.7576, 0.9302], ["O", 0.5812, 0.739, 0.8071], ["O", 0.0878, 0.1521, 0.8135], ["Si", 0.83, 0.9097, 0.8372], ["Al", 0.5753, 0.0696, 0.8539], ["O", 0.1249, 0.0197, 0.6277], ["Si", 0.2985, 0.3383, 0.5862], ["O", 0.4775, 0.9447, 0.8202]]}, "structure_after_r2scan": {"lattice_angstrom": [[11.355, 0.0, 0.0], [0.0, 11.355, 0.0], [0.0, 0.0, 32.88]], "sites_fractional": [["Ga", 0.9647, 0.9804, 0.4297], ["In", 0.2714, 0.278, 0.4402], ["Ga", 0.9849, 0.5176, 0.429], ["In", 0.2643, 0.768, 0.4329], ["Ga", 0.4919, 0.0079, 0.4206], ["In", 0.7879, 0.2756, 0.4312], ["Ga", 0.5012, 0.4908, 0.4242], ["In", 0.717, 0.7496, 0.4347], ["P", 0.1161, 0.3824, 0.394], ["P", 0.3731, 0.143, 0.3872], ["P", 0.1036, 0.865, 0.3911], ["P", 0.3812, 0.6269, 0.3886], ["P", 0.6193, 0.3599, 0.3878], ["P", 0.891, 0.1305, 0.3861], ["P", 0.6032, 0.8699, 0.3843], ["P", 0.8644, 0.6354, 0.3878], ["Ga", 0.007, 0.2551, 0.3457], ["In", 0.2427, 0.9985, 0.3476], ["Ga", 0.9941, 0.7445, 0.3452], ["In", 0.2461, 0.4982, 0.346], ["Ga", 0.499, 0.2473, 0.3438], ["In", 0.749, 0.0004, 0.3462], ["Ga", 0.4956, 0.7455, 0.343], ["In", 0.7448, 0.4971, 0.3452], ["P", 0.1144, 0.125, 0.3022], ["P", 0.3856, 0.375, 0.3022], ["P", 0.1144, 0.625, 0.3022], ["P", 0.3856, 0.875, 0.3022], ["P", 0.6144, 0.125, 0.3022], ["P", 0.8856, 0.375, 0.3022], ["P", 0.6144, 0.625, 0.3022], ["P", 0.8856, 0.875, 0.3022], ["Ga", 0.0, 0.0, 0.259], ["In", 0.25, 0.25, 0.259], ["Ga", 0.0, 0.5, 0.259], ["In", 0.25, 0.75, 0.259], ["Ga", 0.5, 0.0, 0.259], ["In", 0.75, 0.25, 0.259], ["Ga", 0.5, 0.5, 0.259], ["In", 0.75, 0.75, 0.259], ["P", 0.1144, 0.375, 0.2158], ["P", 0.3856, 0.125, 0.2158], ["P", 0.1144, 0.875, 0.2158], ["P", 0.3856, 0.625, 0.2158], ["P", 0.6144, 0.375, 0.2158], ["P", 0.8856, 0.125, 0.2158], ["P", 0.6144, 0.875, 0.2158], ["P", 0.8856, 0.625, 0.2158], ["Ga", 0.0, 0.25, 0.1727], ["In", 0.25, 0.0, 0.1727], ["Ga", 0.0, 0.75, 0.1727], ["In", 0.25, 0.5, 0.1727], ["Ga", 0.5, 0.25, 0.1727], ["In", 0.75, 0.0, 0.1727], ["Ga", 0.5, 0.75, 0.1727], ["In", 0.75, 0.5, 0.1727], ["P", 0.1144, 0.125, 0.1295], ["P", 0.3856, 0.375, 0.1295], ["P", 0.1144, 0.625, 0.1295], ["P", 0.3856, 0.875, 0.1295], ["P", 0.6144, 0.125, 0.1295], ["P", 0.8856, 0.375, 0.1295], ["P", 0.6144, 0.625, 0.1295], ["P", 0.8856, 0.875, 0.1295], ["Ga", 0.002, 0.9985, 0.0867], ["In", 0.26, 0.2429, 0.0851], ["Ga", 0.008, 0.4965, 0.0873], ["In", 0.2437, 0.7571, 0.0864], ["Ga", 0.5006, 0.9971, 0.0868], ["In", 0.7447, 0.2527, 0.0867], ["Ga", 0.4948, 0.4982, 0.084], ["In", 0.752, 0.7473, 0.0877], ["P", 0.1393, 0.3875, 0.0449], ["P", 0.3871, 0.1056, 0.0396], ["P", 0.1096, 0.8758, 0.0402], ["P", 0.366, 0.6223, 0.0441], ["P", 0.6115, 0.3662, 0.039], ["P", 0.8859, 0.1272, 0.0472], ["P", 0.6229, 0.8784, 0.0422], ["P", 0.8835, 0.6154, 0.0474], ["Ga", 0.0088, 0.2624, 0.0123], ["In", 0.2448, 0.9921, 0.9919], ["Ga", 0.9889, 0.7366, 0.0024], ["In", 0.2383, 0.5094, 0.9841], ["Ga", 0.5232, 0.2108, 0.9987], ["In", 0.7795, 0.985, 0.0016], ["Ga", 0.5146, 0.7293, 0.013], ["In", 0.7624, 0.4881, 0.9998], ["O", 0.4879, 0.4063, 0.7116], ["Si", 0.116, 0.533, 0.566], ["O", 0.4798, 0.5715, 0.5214], ["O", 0.1934, 0.5117, 0.7611], ["Al", 0.161, 0.65, 0.7855], ["Al", 0.8894, 0.6968, 0.7752], ["O", 0.856, 0.8623, 0.8809], ["O", 0.9965, 0.3845, 0.7278], ["Al", 0.3566, 0.9297, 0.8591], ["O", 0.3641, 0.3473, 0.5461], ["O", 0.8361, 0.3355, 0.546], ["O", 0.8191, 0.7997, 0.8044], ["O", 0.8412, 0.554, 0.9466], ["O", 0.4236, 0.4775, 0.9767], ["Si", 0.9716, 0.5425, 0.6428], ["O", 0.072, 0.0908, 0.5472], ["O", 0.432, 0.0492, 0.8843], ["Si", 0.6231, 0.4588, 0.7232], ["O", 0.0752, 0.1457, 0.9813], ["O", 0.6986, 0.7753, 0.5771], ["O", 0.8987, 0.8415, 0.9726], ["O", 0.2414, 0.9787, 0.5137], ["Si", 0.8879, 0.2746, 0.6322], ["Al", 0.9099, 0.9186, 0.9251], ["Al", 0.3601, 0.6662, 0.5352], ["O", 0.5507, 0.4828, 0.9194], ["Si", 0.3683, 0.8182, 0.6156], ["O", 0.638, 0.1728, 0.5543], ["Al", 0.3728, 0.3929, 0.8423], ["O", 0.5556, 0.2493, 0.6547], ["O", 0.0487, 0.5966, 0.6046], ["Al", 0.7005, 0.2379, 0.6791], ["O", 0.668, 0.9382, 0.8377], ["Si", 0.3611, 0.6843, 0.7364], ["Si", 0.9756, 0.0729, 0.7876], ["O", 0.4683, 0.7047, 0.9527], ["Si", 0.1422, 0.0798, 0.5039], ["O", 0.0825, 0.5469, 0.6767], ["O", 0.8177, 0.6916, 0.7291], ["O", 0.2854, 0.8343, 0.9634], ["O", 0.35, 0.3655, 0.6259], ["O", 0.0085, 0.5279, 0.5324], ["O", 0.6962, 0.1197, 0.7105], ["Al", 0.5527, 0.5793, 0.8101], ["O", 0.2424, 0.0989, 0.9359], ["Al", 0.1804, 0.9132, 0.6571], ["O", 0.9062, 0.3984, 0.4602], ["O", 0.3703, 0.9274, 0.4487], ["O", 0.391, 0.3384, 0.7902], ["O", 0.4965, 0.8066, 0.6386], ["O", 0.0638, 0.6009, 0.9722], ["O", 0.6544, 0.1371, 0.9761], ["O", 0.9417, 0.3901, 0.9841], ["Al", 0.3449, 0.1057, 0.6183], ["O", 0.9062, 0.1709, 0.7623], ["O", 0.0467, 0.2297, 0.9061], ["Al", 0.3615, 0.1719, 0.9065], ["O", 0.4486, 0.1382, 0.7424], ["O", 0.9212, 0.4142, 0.6324], ["O", 0.8584, 0.3838, 0.8549], ["Si", 0.7434, 0.8159, 0.5327], ["Al", 0.1311, 0.4386, 0.7187], ["O", 0.4736, 0.7571, 0.7252], ["O", 0.8183, 0.9296, 0.4495], ["O", 0.3942, 0.7683, 0.5721], ["O", 0.749, 0.2417, 0.6229], ["O", 0.7697, 0.1828, 0.485], ["O", 0.2351, 0.211, 0.8691], ["Si", 0.5786, 0.8669, 0.8032], ["Al", 0.4274, 0.3801, 0.9309], ["O", 0.5331, 0.1638, 0.8145], ["O", 0.2307, 0.4418, 0.8589], ["Al", 0.7123, 0.2737, 0.5254], ["O", 0.8833, 0.5618, 0.8027], ["O", 0.8022, 0.5623, 0.5078], ["O", 0.2532, 0.761, 0.7575], ["O", 0.3432, 0.1615, 0.6682], ["Al", 0.4589, 0.415, 0.5127], ["Al", 0.1625, 0.3495, 0.8955], ["O", 0.6671, 0.7396, 0.4988], ["O", 0.294, 0.1352, 0.7968], ["O", 0.3727, 0.8018, 0.8864], ["Si", 0.5224, 0.567, 0.9563], ["O", 0.6578, 0.5648, 0.6906], ["Si", 0.0968, 0.1167, 0.9335], ["Al", 0.8916, 0.4335, 0.5133], ["Al", 0.1767, 0.675, 0.6727], ["Si", 0.0922, 0.1206, 0.5941], ["O", 0.6906, 0.7897, 0.6691], ["O", 0.0396, 0.7275, 0.7654], ["O", 0.239, 0.9608, 0.706], ["O", 0.6182, 0.6107, 0.9904], ["O", 0.443, 0.2349, 0.9512], ["O", 0.2798, 0.6235, 0.9197], ["O", 0.3263, 0.7683, 0.4955], ["Al", 0.2832, 0.5934, 0.8649], ["O", 0.6203, 0.4968, 0.7695], ["O", 0.8824, 0.0184, 0.8206], ["O", 0.2272, 0.6009, 0.5483], ["Al", 0.8887, 0.2831, 0.7286], ["Al", 0.3517, 0.4434, 0.7472], ["O", 0.9901, 0.2086, 0.608], ["O", 0.0504, 0.0347, 0.4709], ["O", 0.4044, 0.4025, 0.4614], ["Al", 0.5716, 0.0284, 0.5541], ["Si", 0.8013, 0.4946, 0.8334], ["O", 0.4703, 0.9517, 0.5242], ["O", 0.0195, 0.6423, 0.4631], ["O", 0.7257, 0.3558, 0.7157], ["Al", 0.4055, 0.3138, 0.6728], ["O", 0.3228, 0.9536, 0.6247], ["O", 0.6164, 0.3976, 0.5104], ["Si", 0.1986, 0.1145, 0.8335], ["O", 0.2052, 0.2014, 0.4908], ["Al", 0.6054, 0.1714, 0.609], ["O", 0.0235, 0.4394, 0.9117], ["Al", 0.5461, 0.8345, 0.6908], ["Si", 0.7242, 0.1448, 0.9315], ["Si", 0.42, 0.1926, 0.7879], ["O", 0.7067, 0.9564, 0.5253], ["O", 0.4976, 0.9798, 0.6942], ["O", 0.6529, 0.127, 0.8909], ["O", 0.882, 0.7875, 0.5259], ["O", 0.042, 0.9932, 0.9214], ["Si", 0.3589, 0.9131, 0.4987], ["O", 0.2473, 0.7639, 0.6351], ["Si", 0.9708, 0.5027, 0.953], ["Al", 0.9137, 0.3212, 0.8992], ["O", 0.0458, 0.9738, 0.7618], ["Al", 0.3621, 0.0525, 0.7051], ["O", 0.5957, 0.0651, 0.4553], ["O", 0.8775, 0.2299, 0.6788], ["O", 0.194, 0.6728, 0.8348], ["Al", 0.7286, 0.0318, 0.4773], ["O", 0.4075, 0.5793, 0.7659], ["O", 0.4257, 0.3076, 0.8821], ["O", 0.2576, 0.3769, 0.937], ["Al", 0.6445, 0.8478, 0.6183], ["O", 0.228, 0.191, 0.5939], ["O", 0.4254, 0.5393, 0.8432], ["O", 0.6155, 0.9234, 0.76], ["O", 0.6171, 0.5796, 0.4481], ["O", 0.636, 0.997, 0.6056], ["Al", 0.933, 0.6559, 0.5066], ["O", 0.8621, 0.6282, 0.6536], ["O", 0.807, 0.2593, 0.9292], ["O", 0.3012, 0.6233, 0.6969], ["Al", 0.1226, 0.8565, 0.7399], ["Al", 0.6419, 0.572, 0.5012], ["O", 0.2179, 0.9824, 0.8488], ["O", 0.465, 0.1199, 0.5887], ["Si", 0.7605, 0.6655, 0.6869], ["O", 0.1559, 0.4019, 0.5794], ["O", 0.8071, 0.0278, 0.9404], ["O", 0.0983, 0.8042, 0.6874], ["O", 0.6734, 0.5337, 0.8433], ["Al", 0.586, 0.05, 0.733], ["O", 0.2721, 0.3666, 0.7082], ["Si", 0.3421, 0.7505, 0.9301], ["O", 0.5689, 0.7302, 0.8073], ["O", 0.0701, 0.144, 0.8169], ["Si", 0.8158, 0.9025, 0.8366], ["Al", 0.5649, 0.0636, 0.8542], ["O", 0.1055, 0.0141, 0.6257], ["Si", 0.2813, 0.3341, 0.5852], ["O", 0.4613, 0.9344, 0.8198]]}, "definitions": "The barrier for holes is the channel's valence edge less the insulator's, and that for electrons is the insulator's conduction edge less the channel's. By our own rule, the glass's valence edge passes over one filled level for every 20 anions, which in oxides usually puts it 0.2 to 0.7 eV under the highest, and with nitrogen can put it further. Its conduction edge passes over up to as many empty levels that are spread over fewer than ten atoms.", "run_times": ["r²SCAN and HSE06 on the channel's crystal in our DFT code (8 atoms): 85 s on 16 vCPUs (Intel Xeon).", "melt, quench and vibrations of the glass with PET-MAD, 6 runs (116 atoms): 2,317 to 2,415 s each on 4 vCPUs (AMD EPYC).", "r²SCAN relaxation of the glass in our DFT code, 6 runs (116 atoms): 118 to 211 s each on 16 vCPUs (AMD EPYC, Intel Xeon).", "levels of the glass in our DFT code, once with HSE06 and twice with dielectric-dependent PBE0, 6 runs (116 atoms): 167 to 314 s each on 16 vCPUs (AMD EPYC, Intel Xeon).", "melt and quench of the insulator on the channel with PET-MAD, 10 runs (254 atoms): 779 to 1,832 s each on 16 vCPUs (AMD EPYC, Intel Xeon).", "r²SCAN relaxation of the stack in our DFT code, 10 runs (254 atoms): 167 to 515 s each on 16 vCPUs (AMD EPYC, Intel Xeon)."]}